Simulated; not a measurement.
{"formula": "Th2O(PO4)2", "space_group": "Cmce", "property": "refractive index and optical absorption", "method": {"name": "r²SCAN by independent particles, moved to HSE06's gap, without excitons, local fields, phonons or spin–orbit coupling", "program": "dft", "known_error": "In our tests on 54 crystals with direct gaps over 1.2 eV, it missed the refractive index measured below the gap by 3% on average, while Abbe numbers were about a quarter too high, and absorption near the edge was often only half the measured."}, "notes": ["The onsets share the error of HSE06's gap. In our tests on 19 crystals other than halides to which it gave over 6 eV, HSE06 missed the measured gap, mostly an edge of absorption, by 0.65 eV on average, and was usually too narrow.", "The remaining notes are on the crystal's structure and ground state.", "The gap in r²SCAN is typically 20 to 30% too narrow, by our tests."], "caution": "Some of these results are doubtful; see the notes after them.", "structure": {"cell": {"a": 7.219, "b": 9.266, "c": 12.915}, "sites": [["Th", "8f", 0, 0.2072, 0.0725], ["P", "8f", 0, 0.1104, 0.3595], ["O", "4a", 0, 0, 0], ["O", "8f", 0, 0.0519, 0.6236], ["O", "8f", 0, 0.1462, 0.2448], ["O", "16g", 0.167, 0.1822, 0.416]], "relaxed_in": "r²SCAN", "starting_structure": "a calculated one from the Materials Project"}, "values": {"refractive_index_at_long_wavelengths": 1.67, "electronic_permittivity": 2.78, "refractive_index_at_589_nm": 1.68, "refractive_index_at_589_nm_by_polarisation": {"along a": 1.64, "along b": 1.72, "along c": 1.69}, "birefringence_at_long_wavelengths": 0.07, "birefringence_at_589_nm": 0.074, "abbe_number": 58, "onset_of_direct_absorption_at_1_per_μm_eV": 7.25, "onset_above_band_gap_eV": 0.3, "onset_of_direct_absorption_at_10_per_μm_eV": 7.46, "direct_absorption_at_589_nm_per_μm": 0, "efficiency_of_an_ideal_solar_cell_0.5_μm_thick_by_direct_absorption_percent": 0.0}, "ground_state": {"method": "r²SCAN", "program": "dft", "energy_above_hull_meV_per_atom": 9, "magnetic_order": "none"}, "notes_on_the_results": {"notes": ["Every transition is moved up by 1.19 eV, which makes the least direct gap 6.95 eV, as in HSE06. That is also its band gap.", "The transition across r²SCAN's least direct gap, at Γ, is weak: its Kane energy 2|p|²/m is 0.02 eV, as a mean over polarisations (0.00 along a, 0.00 along b and 0.06 along c). The first transition at that point whose mean Kane energy is 1 eV or more lies 0.54 eV higher.", "The polarisations' onsets lie close together: their spread, from where one reaches 1 per μm to where all do, is 0.05 eV.", "Up to 14 eV, the mean ε₂, smoothed, has peaks of 2.6 at 8.0 eV, 2.9 at 9.4 eV, 3.4 at 10.4 eV and 2.8 at 12.3 eV.", "Spin–orbit coupling, which is left out, narrows the least direct gap by 0.12 eV, and may move the onsets by as much."]}, "run_times": {"this_property": ["HSE06 single point with band energies (26 atoms, 16 k-points, bands at 3 k-points): 27 s on 16 vCPUs (AMD EPYC).", "r²SCAN single point with independent-particle optics, 2 runs (26 atoms, 48 k-points): 44 s (1 k-point for the optics, 107 empty bands) and 11 min (142 empty bands) on 4 vCPUs (AMD EPYC).", "Together these used 56 vCPU-minutes."]}}